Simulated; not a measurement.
{"material": "amorphous Sr₀.₇Dy₀.₃O₁.₁₅ on 4H-SiC", "family": "amorphous insulators on GaN and silicon carbide", "design": {"channel": "4H-SiC", "host": "Sr", "guest": "Dy", "share": 0.3, "nitrogen": 0}, "what": "one cell of amorphous Sr₀.₇Dy₀.₃O₁.₁₅", "formula": "Dy14Sr32O53", "method": "Quenched from the melt with the learned potential PET-MAD, which also gave the vibrations, and relaxed with its cell in r²SCAN (our DFT code). The gap with vibrations is from one snapshot, so its difference from the gap at rest is noisy. A gap is at Γ. It passes over one filled level for every 20 anions, and up to as many empty ones that are spread over fewer than ten atoms. The optical permittivity is from r²SCAN in VASP.", "check_against_measurements": {"summary": "Barriers for holes were compared with 18 photoemission values from three groups, mostly of simple oxides on GaN. A change of insulator within one group's values was 0.63 eV off, against 1.03 eV for predicting no change, but among the metal oxides alone it was hardly better than predicting no change. Barriers for electrons failed the same check (1.6 eV off, no better than no change), and oxynitrides, the interface's own dipole and the other properties are unchecked.", "properties": {"barrier for holes": {"bar": "missed, with an error in a change of 0.63 eV, where 0.5 was allowed and predicting no change gives 1.03", "least_change_taken_as_resolved": "0.65 eV"}}, "failed": {"barrier for electrons": "an error in a change of 1.63 eV, against a bar of 0.50 and 1.60 for predicting no change"}}, "known_limit": "Against 12 measured cases on GaN and SiC, ten of this method's conduction edges were within about 0.8 eV, as often high as low. MgO's was about 3 eV too low, and that of an oxide of Al and Ti 1.5 eV too high. So a change in the barrier for electrons between insulators was no better than predicting none. Where our DFT code holds a lanthanide's 4f shell in the core, it uses pslibrary's PAW files with an added f projector. That projector was set by agreement with VASP, so a repeat in VASP isn't wholly independent.", "caveats": ["The learned potential treated Dy as Y. DFT has Dy with its 4f shell in the core, so the edges leave out any 4f levels.", "By our own rule, a cell is partly crystallised if its cations' strongest Bragg peak is over half a perfect crystal's. Glassy ones have 0.15 to 0.4 of it, and some lie between.", "The hybrid's gaps of these glasses can miss those of real films by about 2 eV either way. Silica's is 9.9 eV against a measured 8.9 (Afanas'ev and Stesmans, 2000), and MgO's barriers on GaN are 2.3 eV for holes and 0.1 for electrons, against a measured 1.2 and 2.8 (Supardan and colleagues, 2019)."], "quench_ps": 13.8, "partly_crystallised": false, "gap_ev": {"r2scan": 2.801, "hse06": 3.743, "dielectric_dependent_pbe0": 4.909, "dielectric_dependent_pbe0_with_vibrations": 4.8}, "cations": {"Dy": {"anions_around": 5.429, "median_bond_angstrom": 2.265}, "Sr": {"anions_around": 5.031, "median_bond_angstrom": 2.485}}, "largest_force_left_ev_angstrom": 0.024, "structure_from_learned_potential": {"lattice_angstrom": [[12.388, 0.0, 0.0], [0.0, 12.388, 0.0], [0.0, 0.0, 12.388]], "sites_fractional": [["Sr", 0.2609, 0.4188, 0.1523], ["Sr", 0.1184, 0.9484, 0.0405], ["O", 0.7171, 0.3134, 0.6636], ["Dy", 0.4618, 0.9996, 0.5578], ["Dy", 0.5747, 0.5446, 0.3595], ["O", 0.4095, 0.4445, 0.0445], ["Sr", 0.7927, 0.3978, 0.8351], ["Dy", 0.6246, 0.812, 0.1683], ["O", 0.3629, 0.5954, 0.7828], ["O", 0.4339, 0.6407, 0.4743], ["Sr", 0.7822, 0.2971, 0.3005], ["O", 0.2596, 0.8476, 0.9203], ["Sr", 0.6248, 0.0551, 0.3173], ["Dy", 0.2816, 0.9397, 0.7673], ["O", 0.7524, 0.9104, 0.2769], ["O", 0.337, 0.2524, 0.235], ["O", 0.8664, 0.5592, 0.9678], ["Sr", 0.1087, 0.1961, 0.2068], ["O", 0.5359, 0.9618, 0.1654], ["O", 0.1455, 0.1198, 0.389], ["Dy", 0.135, 0.69, 0.2434], ["Sr", 0.9175, 0.9544, 0.8365], ["Sr", 0.8631, 0.2087, 0.6025], ["O", 0.5829, 0.3836, 0.4549], ["O", 0.3017, 0.7568, 0.192], ["O", 0.9953, 0.6488, 0.3535], ["O", 0.2249, 0.7188, 0.4073], ["O", 0.686, 0.1861, 0.1735], ["Sr", 0.9878, 0.017, 0.3644], ["O", 0.7926, 0.9908, 0.9936], ["Sr", 0.9986, 0.4591, 0.3382], ["O", 0.2545, 0.0371, 0.1338], ["Dy", 0.2803, 0.5359, 0.4272], ["O", 0.6718, 0.4628, 0.2312], ["Dy", 0.563, 0.2642, 0.5977], ["Sr", 0.4798, 0.4338, 0.8707], ["Sr", 0.0027, 0.4248, 0.0348], ["Sr", 0.6426, 0.956, 0.7553], ["Sr", 0.8283, 0.7338, 0.3489], ["Sr", 0.61, 0.0692, 0.0215], ["O", 0.1729, 0.8166, 0.6965], ["O", 0.9511, 0.3255, 0.1972], ["Sr", 0.0689, 0.7369, 0.5235], ["Sr", 0.8822, 0.1709, 0.0409], ["Dy", 0.9518, 0.6928, 0.0476], ["Sr", 0.1652, 0.7018, 0.8592], ["O", 0.3244, 0.0674, 0.6489], ["O", 0.4859, 0.9795, 0.8836], ["O", 0.5447, 0.729, 0.0337], ["O", 0.1748, 0.5571, 0.5809], ["O", 0.8686, 0.5289, 0.7013], ["O", 0.944, 0.2978, 0.899], ["O", 0.6611, 0.7583, 0.7567], ["O", 0.1328, 0.2962, 0.7043], ["O", 0.7929, 0.7445, 0.1272], ["O", 0.627, 0.9194, 0.5396], ["Sr", 0.5879, 0.7355, 0.576], ["Dy", 0.1086, 0.217, 0.8689], ["O", 0.4257, 0.8566, 0.6779], ["O", 0.4429, 0.3101, 0.7172], ["Sr", 0.758, 0.4721, 0.5534], ["O", 0.4788, 0.1595, 0.4486], ["O", 0.0976, 0.5998, 0.081], ["O", 0.6998, 0.6295, 0.4563], ["Sr", 0.3148, 0.7047, 0.6238], ["Sr", 0.3274, 0.1906, 0.042], ["Sr", 0.2916, 0.428, 0.6847], ["O", 0.8138, 0.1126, 0.438], ["Sr", 0.3191, 0.0645, 0.3106], ["Sr", 0.7008, 0.5728, 0.0692], ["O", 0.9243, 0.8615, 0.4732], ["O", 0.2646, 0.1149, 0.8653], ["O", 0.498, 0.218, 0.9518], ["O", 0.1748, 0.5158, 0.2927], ["O", 0.5542, 0.1066, 0.6754], ["O", 0.4104, 0.4831, 0.3002], ["O", 0.1579, 0.294, 0.0267], ["Dy", 0.8623, 0.921, 0.1425], ["Sr", 0.025, 0.4438, 0.6347], ["O", 0.6481, 0.4355, 0.9518], ["O", 0.413, 0.9264, 0.4049], ["Sr", 0.3791, 0.8992, 0.0621], ["O", 0.0157, 0.8192, 0.1627], ["Dy", 0.792, 0.9618, 0.5249], ["O", 0.8242, 0.0232, 0.6823], ["Sr", 0.8276, 0.6753, 0.8062], ["Dy", 0.4324, 0.1455, 0.8026], ["Sr", 0.5689, 0.3384, 0.1024], ["Dy", 0.4259, 0.3174, 0.3741], ["O", 0.9798, 0.777, 0.8991], ["O", 0.9128, 0.3717, 0.4899], ["O", 0.9728, 0.0567, 0.1738], ["O", 0.5392, 0.7013, 0.2684], ["Dy", 0.3872, 0.7694, 0.3496], ["Sr", 0.421, 0.6157, 0.1271], ["O", 0.0261, 0.074, 0.9226], ["Sr", 0.4877, 0.7543, 0.8485], ["Sr", 0.2188, 0.1953, 0.5542], ["O", 0.3081, 0.3663, 0.4927]]}, "structure_after_r2scan": {"lattice_angstrom": [[12.366, 0.293, 0.086], [0.293, 12.428, 0.11], [0.086, 0.11, 12.299]], "sites_fractional": [["Sr", 0.2643, 0.4182, 0.15], ["Sr", 0.1235, 0.9444, 0.0503], ["O", 0.7179, 0.3087, 0.6671], ["Dy", 0.463, 0.9977, 0.5586], ["Dy", 0.5717, 0.5455, 0.3599], ["O", 0.4064, 0.4596, 0.0396], ["Sr", 0.7915, 0.3978, 0.836], ["Dy", 0.6204, 0.8188, 0.1743], ["O", 0.3541, 0.5965, 0.7804], ["O", 0.428, 0.6392, 0.4742], ["Sr", 0.7804, 0.3032, 0.2984], ["O", 0.2753, 0.8402, 0.9182], ["Sr", 0.6299, 0.07, 0.3105], ["Dy", 0.2776, 0.9421, 0.7678], ["O", 0.7453, 0.9133, 0.2798], ["O", 0.3685, 0.2539, 0.2259], ["O", 0.8644, 0.5614, 0.9675], ["Sr", 0.1048, 0.1907, 0.2015], ["O", 0.5319, 0.975, 0.1677], ["O", 0.1494, 0.1262, 0.3864], ["Dy", 0.13, 0.6875, 0.2412], ["Sr", 0.9303, 0.9521, 0.8342], ["Sr", 0.866, 0.2027, 0.6024], ["O", 0.5881, 0.3768, 0.4497], ["O", 0.2928, 0.7611, 0.1913], ["O", 0.9911, 0.6447, 0.3545], ["O", 0.2162, 0.7177, 0.4064], ["O", 0.6942, 0.1921, 0.1662], ["Sr", 0.9961, 0.0182, 0.3693], ["O", 0.7987, 0.9918, 0.994], ["Sr", 0.003, 0.4548, 0.3394], ["O", 0.2512, 0.0418, 0.1387], ["Dy", 0.2794, 0.5372, 0.4266], ["O", 0.6659, 0.4672, 0.2267], ["Dy", 0.5697, 0.2566, 0.5972], ["Sr", 0.4801, 0.4268, 0.8679], ["Sr", 0.0026, 0.4244, 0.0333], ["Sr", 0.6454, 0.9453, 0.7593], ["Sr", 0.8217, 0.7324, 0.3512], ["Sr", 0.6134, 0.0762, 0.0183], ["O", 0.1662, 0.8276, 0.7024], ["O", 0.9516, 0.3283, 0.1983], ["Sr", 0.0602, 0.7304, 0.5222], ["Sr", 0.88, 0.169, 0.0414], ["Dy", 0.9475, 0.6922, 0.0453], ["Sr", 0.1741, 0.6981, 0.8654], ["O", 0.3282, 0.0718, 0.6528], ["O", 0.4941, 0.9876, 0.8889], ["O", 0.5402, 0.7433, 0.0384], ["O", 0.1716, 0.5582, 0.5817], ["O", 0.8652, 0.5243, 0.6998], ["O", 0.9458, 0.2967, 0.9032], ["O", 0.6539, 0.747, 0.7578], ["O", 0.1388, 0.2964, 0.7088], ["O", 0.7893, 0.7477, 0.1313], ["O", 0.6275, 0.9111, 0.5442], ["Sr", 0.5819, 0.732, 0.5763], ["Dy", 0.1126, 0.2145, 0.8726], ["O", 0.4202, 0.8551, 0.6819], ["O", 0.4461, 0.3073, 0.7113], ["Sr", 0.7567, 0.4665, 0.5552], ["O", 0.4823, 0.155, 0.4482], ["O", 0.0964, 0.5981, 0.0785], ["O", 0.6958, 0.6237, 0.4558], ["Sr", 0.3064, 0.7111, 0.6217], ["Sr", 0.3326, 0.1855, 0.0419], ["Sr", 0.2922, 0.428, 0.6835], ["O", 0.8098, 0.1163, 0.4371], ["Sr", 0.3313, 0.0695, 0.3087], ["Sr", 0.6959, 0.5793, 0.0656], ["O", 0.921, 0.8617, 0.4667], ["O", 0.2683, 0.1095, 0.87], ["O", 0.4969, 0.2264, 0.9457], ["O", 0.1764, 0.5154, 0.2917], ["O", 0.5588, 0.0993, 0.6743], ["O", 0.4119, 0.485, 0.3001], ["O", 0.1623, 0.292, 0.0272], ["Dy", 0.8608, 0.9211, 0.1466], ["Sr", 0.0256, 0.4411, 0.6347], ["O", 0.6451, 0.4412, 0.9523], ["O", 0.3971, 0.9212, 0.4169], ["Sr", 0.3868, 0.9056, 0.0564], ["O", 0.0126, 0.8153, 0.159], ["Dy", 0.7872, 0.9632, 0.5205], ["O", 0.8272, 0.0139, 0.679], ["Sr", 0.8288, 0.6741, 0.8023], ["Dy", 0.4333, 0.1427, 0.8001], ["Sr", 0.5627, 0.3441, 0.1053], ["Dy", 0.4332, 0.3186, 0.3745], ["O", 0.9785, 0.77, 0.894], ["O", 0.9168, 0.3668, 0.4928], ["O", 0.9725, 0.052, 0.1782], ["O", 0.5343, 0.7063, 0.2715], ["Dy", 0.3762, 0.7705, 0.3502], ["Sr", 0.4204, 0.623, 0.1289], ["O", 0.0332, 0.0705, 0.9241], ["Sr", 0.479, 0.7466, 0.8491], ["Sr", 0.2222, 0.1992, 0.5523], ["O", 0.308, 0.3664, 0.4895]]}, "run_times": ["r²SCAN and HSE06 on the channel's crystal in our DFT code (8 atoms): 8 s on 16 vCPUs (Intel Xeon).", "melt, quench and vibrations of the glass with PET-MAD, 6 runs (99 atoms): 1,023 to 1,718 s each on 4 vCPUs (AMD EPYC, Intel Xeon).", "r²SCAN relaxation of the glass in our DFT code, 6 runs (99 atoms): 193 to 732 s each on 16 vCPUs (Intel Xeon).", "levels of the glass in our DFT code, once with HSE06 and twice with dielectric-dependent PBE0, 6 runs (99 atoms): 386 to 774 s each on 16 vCPUs (Intel Xeon).", "melt and quench of the insulator on the channel with PET-MAD, 10 runs (266 atoms): 565 to 1,696 s each on 16 vCPUs (AMD EPYC, Intel Xeon).", "r²SCAN relaxation of the stack in our DFT code, 10 runs (362 atoms): 234 to 939 s each on 16 vCPUs (AMD EPYC, Intel Xeon)."]}